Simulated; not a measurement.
{"series": "Guests put into the same voids of amorphous Ti₃₅Al₁₅N₅₀, in which only the guest changes", "guest": "Ir", "host": "amorphous Ti₃₅Al₁₅N₅₀", "what": "One extra Ir atom, put in turn into each cell's roomiest void and the roomiest that lies 4.5 Å or more from that, and the lowest way that was found out of the place in which it comes to rest. That can be the site of a host atom, which it has pushed away. These are single hops, often uphill or with neighbours moving too, and not a path across the film.", "method": "Plane-wave PAW DFT in our DFT code, in neutral cells at the host's own lattice, with a Gaussian smearing of 0.1 eV and no vibrational terms. r²SCAN relaxed the atoms to about 0.025 eV/Å, and ran climbing-image elastic bands to 0.06, at the one k-point (¼, ¼, ¼) and without the program's default test that a top has only one unstable direction. Its energies are single points with a search for lower electronic states, on a shifted 2×2×2 mesh, with a smooth cutoff centred on 570 eV, and are extrapolated to no smearing. PBEsol and RPBE have the same structures, scaled to the host's volume in that functional, with no relaxation or search of their own, so a very low barrier can come out negative. They start from r²SCAN's state, or for a foreign guest from V to Ni afresh, with a moment on it.", "search": "The learned potential PET-MAD-S 1.6 let the guest fall, up to six times, to any lower state that it found within 2 Å or behind a barrier under 0.3 eV. It then pulled it in up to 16 directions until it rested in a well 2 Å or more away, and relaxed up to six of those paths. r²SCAN ran up to four of the lowest. From r²SCAN's start, another learned potential then made bands to up to 32 points around the guest, and r²SCAN ran up to three of the lowest. Where r²SCAN met a lower start, both searches proposed again from there, for up to six rounds in all. r²SCAN's lowest band from the last start that moves the guest 1.8 Å or more is given, with any that ends in a well preferred.", "definitions": "The solution energy is the cell's with the guest, less the host's and that of an atom of the guest's element. Where the host relaxed to a lower state once the guest was taken out, that state is the reference (host_settled_by_eV). The barrier is the path's top over its start, and the top over the element is the sum of those two. Any settling of the glass along the path counts in its top and end. Where the guest's resting place includes the chief moves of a still lower state, which the same cell reached once a guest was taken out in another run, that one is the reference (host_settled_in_another_run_by_eV). An element's reference is its crystal, relaxed in each functional: face-centred cubic Ir. A rate is (kT/h) exp(−barrier/kT), with that prefactor assumed, for a guest that is already at the start. It ignores the hop back, and so is no rate of diffusion. Neighbours lie within 0.45 Å of the sum of the two covalent radii. Charges and volumes are Bader's, and are null where the program warned of unstable basins at or beside the guest, and for Be, whose charges proved erratic. Moments are Hirshfeld's, and in a host that is otherwise no magnet a small one on the cell alone may be an artefact. atoms_near lists those within 3.6 Å of the guest, by their x, y and z from it in Å. band is at the one k-point, and gives each image's distance of the guest from its start in Å, and its energy in eV. Of the other bands, an unfinished one was usually stopped as too high, so its top is no saddle, and one to no well ends under 0.05 eV below its top. band's_warnings are the program's own codes. estimated_change_at_a_relaxed_volume_eV comes from the pressures and the bulk modulus, and isn't included in any value.", "lab_check": "This missed its check. It rests on three loose measurements of Cu's activation energy, with a mark of 25% on average. The last probably includes the energy of solution, and our mean top over the element is 58% under it. We found no value that we could use for amorphous Ta–N, Ta–Si–N, Ti–Si–N, W–N or a carbide. In 32 scored cases in metallic glasses the same barrier was on average 53% off, and too low in all. So these single hops' barriers and rates shouldn't be taken for those of long-range diffusion. No solution energy was checked.", "known_errors": "Sites differ, so in nitrides and carbides a case's mean solution energy has a standard error of about 0.24 eV (34% of its typical size), and its mean barrier one of 0.23 eV (18%). In other hosts those are 0.16 eV (26%) and 0.18 eV (16%). A missed path leaves a barrier too high, and a missed site leaves a solution energy too high and usually its barrier too low. A settling of the glass that no run exposed counts as binding, and leaves a solution energy too low. The later rounds of the search lowered the first round's top by over 0.1 eV in 161 of 791 voids. In 5% of hops the motion across the top is chiefly the host's, so the barrier of the guest's own step may differ. In 15 cases, a search twice as hard from another seed moved 90 solution energies by a mean of 0.24 eV (31% of their mean size): 22 down and 14 up by over 0.1 eV, and at worst by 2.0. It moved 88 barriers by a mean of 0.29 eV (22% of their mean size): 22 down and 24 up by over 0.1 eV, and at worst by 2.5. It moved those 15 cases' mean barriers by a mean of 0.16 eV (12% of their mean size). Going from the one k-point to the mesh moved 1309 barriers of voids and vacancies by a mean of 0.05 eV (5% of their mean size), and a 3×3×3 mesh then moved 16 voids' barriers by a mean of 0.02 eV (1% of their mean size). VASP's r²SCAN, on the same structures, differed from 23 barriers by a mean of 0.005 eV (0.5% of their mean size). The test of a top's order left 13 voids' barriers unchanged, 12 of them in metallic glasses. Three more, in trial cells of nitrides, gave no comparison, as the repeat found a lower start. No larger cell was tried.", "the_host": {"cells": "3 periodic cells with no surface, chosen from four or five for a low energy and no strong Bragg peak, though so small a cell can be partly ordered or demixed. Learned potentials quenched them from the melt (NEP89, under 1 GPa, at about 400 K/ps; PET-MAD-S 1.6 at about 200 K/ps), with springs to keep hot anions from pairing. The learned PET-MAD-S 1.6 annealed each briefly and kept whichever of 430 or more local disturbances, swaps of unlike atoms among them, lowered it, and r²SCAN relaxed it to about zero stress. Such a glass can still settle further, and a deposited film can be more porous, less pure or crystalline.", "atoms_in_a_cell": {"Al": 18, "N": 60, "Ti": 42}, "in_r²SCAN_without_spin": {"density_g_cm3": 4.16, "one_cell's_rough_bulk_modulus_GPa": 170, "states_at_the_Fermi_level_per_eV_and_atom": 0.29, "mean_Bader_charges_e": {"Al": 2.34, "N": -1.94, "Ti": 1.77}}}, "over_the_voids": {"solution_energy_eV": {"count": 6, "mean": {"r²SCAN": 0.9, "PBEsol": 0.81, "RPBE": 1.04}, "r²SCAN's_range": [-0.63, 2.69], "r²SCAN's_standard_error": 0.51, "methods'_agreement_beyond_0.05_eV": {"on_each_member's_sign": {"agree": 5, "disagree": 1}, "on_each_pair's_order": {"agree": 14, "disagree": 1}}}, "barrier_eV": {"count": 6, "mean": {"r²SCAN": 1.73, "PBEsol": 1.65, "RPBE": 1.59}, "r²SCAN's_range": [0.73, 2.93], "r²SCAN's_standard_error": 0.31, "methods'_agreement_beyond_0.05_eV": {"on_each_member's_sign": {"agree": 6, "disagree": 0}, "on_each_pair's_order": {"agree": 14, "disagree": 0, "too_close_to_tell": 1}}}, "top_over_the_element_eV": {"count": 6, "mean": {"r²SCAN": 2.63, "PBEsol": 2.46, "RPBE": 2.63}, "r²SCAN's_range": [4.01], "r²SCAN's_standard_error": 0.29, "methods'_agreement_beyond_0.05_eV": {"on_each_member's_sign": {"agree": 6, "disagree": 0}, "on_each_pair's_order": {"agree": 10, "disagree": 3, "too_close_to_tell": 2}}}}, "voids": [{"cell": 1, "solution_energy_eV": {"PBEsol": 0.16, "RPBE": 0.94}, "barrier_eV": {"r²SCAN": 1.51, "PBEsol": 1.67, "RPBE": 1.35}, "top_over_the_element_eV": {"r²SCAN": 2.26, "PBEsol": 1.83, "RPBE": 2.29}, "end_over_start_eV": {"r²SCAN": 0.88, "PBEsol": 1.1, "RPBE": 0.77}, "log10_of_the_hop's_rate_per_s": {"100 °C": {"r²SCAN": -7.5, "PBEsol": -9.7, "RPBE": -5.3, "spread": 4.4}, "400 °C": {"r²SCAN": 1.9, "PBEsol": 0.6, "RPBE": 3.1, "spread": 2.5}}, "host_settled_in_another_run_by_eV": {"r²SCAN": 0.12}, "in_r²SCAN": {"start's_distance_from_the_void_Å": 1.2, "at_the_start": {"neighbours": {"Al": {"count": 1, "shortest_Å": 2.48, "mean_Å": 2.48}, "N": {"count": 2, "shortest_Å": 2.11, "mean_Å": 2.11}, "Ti": {"count": 4, "shortest_Å": 2.38, "mean_Å": 2.74}}, "charge_e": -0.69, "volume_Å³": 24.1, "moment_μB": 0.0}, "host_atoms_displaced_over_1_Å_at_the_start": {"N": 1, "Ti": 2}, "rise_in_the_cell's_pressure_on_insertion_GPa": -0.06, "estimated_change_at_a_relaxed_volume_eV": {"solution_energy": 0.0, "barrier": -0.01}, "at_the_top": {"neighbours": {"Al": {"count": 1, "shortest_Å": 3.06, "mean_Å": 3.06}, "N": {"count": 1, "shortest_Å": 2.09, "mean_Å": 2.09}, "Ti": {"count": 6, "shortest_Å": 2.57, "mean_Å": 2.78}}, "charge_e": -0.78, "volume_Å³": 23.0, "moment_μB": 0.0}, "moving_most_across_the_top": "the guest", "at_the_end": {"neighbours": {"Al": {"count": 2, "shortest_Å": 2.39, "mean_Å": 2.62}, "N": {"count": 3, "shortest_Å": 1.98, "mean_Å": 2.16}, "Ti": {"count": 4, "shortest_Å": 2.54, "mean_Å": 2.59}}, "charge_e": -0.85, "volume_Å³": 21.7, "moment_μB": 0.0, "cell's_moment_μB": 0.7}, "jump_Å": 2.03, "neighbours_left_behind": 4, "other_atoms_that_moved_over_1_Å": ["N 1.7"], "band": [[0.0, 0.0], [0.2, 0.63], [0.2, 0.99], [0.2, 1.2], [0.6, 1.38], [1.1, 1.45], [1.4, 0.73], [1.6, 0.42], [1.6, 0.75], [1.7, 0.86], [2.0, 0.94]], "band's_warnings": ["neb_end_point"], "other_bands'_tops_eV": ["1.61", "1.75", "1.60 (unfinished)", "1.74 (unfinished)"], "moved_with_spin": false, "rise_in_the_cell's_pressure_from_start_to_top_GPa": 0.63}}, {"cell": 1, "solution_energy_eV": {"r²SCAN": 0.46, "PBEsol": 0.56, "RPBE": 0.68}, "barrier_eV": {"r²SCAN": 1.75, "PBEsol": 1.62, "RPBE": 1.56}, "top_over_the_element_eV": {"r²SCAN": 2.22, "PBEsol": 2.18, "RPBE": 2.24}, "end_over_start_eV": {"r²SCAN": 0.84, "PBEsol": 0.86, "RPBE": 0.78}, "log10_of_the_hop's_rate_per_s": {"100 °C": {"r²SCAN": -10.8, "PBEsol": -9.0, "RPBE": -8.2, "spread": 2.6}, "400 °C": {"r²SCAN": 0.0, "PBEsol": 1.0, "RPBE": 1.5, "spread": 1.5}}, "in_r²SCAN": {"start's_distance_from_the_void_Å": 0.3, "at_the_start": {"neighbours": {"Al": {"count": 5, "shortest_Å": 2.38, "mean_Å": 2.63}, "N": {"count": 2, "shortest_Å": 2.23, "mean_Å": 2.27}, "Ti": {"count": 2, "shortest_Å": 2.47, "mean_Å": 2.94}}, "charge_e": -1.95, "volume_Å³": 28.4, "moment_μB": 0.0, "cell's_moment_μB": 1.0, "atoms_near": "N 1.44 0.22 1.69; N -1.45 -1.79 -0.18; Al -0.37 2.24 -0.73; Ti 2.42 -0.25 -0.43; Al 0.37 0.36 -2.42; Al -2.29 -0.22 -0.94; Al -1.07 -1.91 1.75; Al 0.79 1.85 2.26; N -1.02 2.18 2.03; N 2.32 0.51 -2.30; N -0.64 1.97 -2.65; N 2.72 -1.94 0.63; Ti -0.51 -3.02 -1.49; N -1.27 -0.74 3.15; N -3.45 0.26 0.41; Ti 0.91 -0.83 3.34"}, "host_atoms_displaced_over_1_Å_at_the_start": {"N": 1}, "rise_in_the_cell's_pressure_on_insertion_GPa": 0.6, "estimated_change_at_a_relaxed_volume_eV": {"solution_energy": -0.03, "barrier": -0.04}, "at_the_top": {"neighbours": {"Al": {"count": 3, "shortest_Å": 2.41, "mean_Å": 2.75}, "N": {"count": 1, "shortest_Å": 2.3, "mean_Å": 2.3}, "Ti": {"count": 5, "shortest_Å": 2.36, "mean_Å": 2.84}}, "charge_e": null, "moment_μB": 0.0}, "moving_most_across_the_top": "the guest", "at_the_end": {"neighbours": {"Al": {"count": 2, "shortest_Å": 2.43, "mean_Å": 2.44}, "N": {"count": 2, "shortest_Å": 2.29, "mean_Å": 2.4}, "Ti": {"count": 5, "shortest_Å": 2.44, "mean_Å": 2.63}}, "charge_e": -1.84, "volume_Å³": 26.1, "moment_μB": 0.0}, "jump_Å": 2.9, "neighbours_left_behind": 6, "other_atoms_that_moved_over_1_Å": [], "band": [[0.0, 0.0], [0.4, 0.31], [0.9, 0.69], [1.4, 1.35], [2.0, 1.77], [2.6, 1.1], [2.9, 0.83]], "other_bands'_tops_eV": ["1.77", "1.77", "2.80 (unfinished)"], "moved_with_spin": false, "rise_in_the_cell's_pressure_from_start_to_top_GPa": 0.52}}, {"cell": 2, "solution_energy_eV": {"r²SCAN": 2.09, "PBEsol": 2.37, "RPBE": 2.29}, "barrier_eV": {"r²SCAN": 0.73, "PBEsol": 0.69, "RPBE": 0.64}, "top_over_the_element_eV": {"r²SCAN": 2.82, "PBEsol": 3.06, "RPBE": 2.93}, "end_over_start_eV": {"r²SCAN": -0.02, "PBEsol": -0.02, "RPBE": -0.04}, "log10_of_the_hop's_rate_per_s": {"100 °C": {"r²SCAN": 3.0, "PBEsol": 3.6, "RPBE": 4.3, "spread": 1.3}, "400 °C": {"r²SCAN": 7.7, "PBEsol": 8.0, "RPBE": 8.4, "spread": 0.7}}, "in_r²SCAN": {"start's_distance_from_the_void_Å": 0.7, "at_the_start": {"neighbours": {"Al": {"count": 2, "shortest_Å": 2.35, "mean_Å": 2.65}, "N": {"count": 2, "shortest_Å": 2.15, "mean_Å": 2.3}, "Ti": {"count": 6, "shortest_Å": 2.39, "mean_Å": 2.86}}, "charge_e": -1.38, "volume_Å³": 25.5, "moment_μB": 0.0, "cell's_moment_μB": 0.6}, "host_atoms_displaced_over_1_Å_at_the_start": {"N": 2}, "rise_in_the_cell's_pressure_on_insertion_GPa": 1.17, "estimated_change_at_a_relaxed_volume_eV": {"solution_energy": -0.04, "barrier": -0.04}, "at_the_top": {"neighbours": {"Al": {"count": 1, "shortest_Å": 2.29, "mean_Å": 2.29}, "N": {"count": 2, "shortest_Å": 2.35, "mean_Å": 2.43}, "Ti": {"count": 6, "shortest_Å": 2.33, "mean_Å": 2.73}}, "charge_e": -1.76, "volume_Å³": 27.1, "moment_μB": 0.0, "atoms_near": "Al -1.70 -0.80 1.31; Ti 1.70 1.46 -0.66; N 2.03 -0.60 -1.02; Ti 0.12 -2.35 -0.71; N -1.68 -1.83 -0.32; Ti 0.63 -0.19 -2.60; Ti -2.13 -0.67 -1.85; Ti -0.35 2.70 1.23; Ti 1.76 1.03 2.26; N 2.08 -1.19 2.07; N 1.20 1.75 -2.52; Al 0.49 -1.15 3.05; N -2.10 2.78 0.19; N 0.68 3.43 -0.33; N -1.16 -1.97 2.73; N 3.13 1.57 0.68"}, "moving_most_across_the_top": "the guest", "at_the_end": {"neighbours": {"Al": {"count": 2, "shortest_Å": 2.35, "mean_Å": 2.61}, "N": {"count": 2, "shortest_Å": 2.19, "mean_Å": 2.21}, "Ti": {"count": 6, "shortest_Å": 2.4, "mean_Å": 2.84}}, "charge_e": -1.77, "volume_Å³": 27.2, "moment_μB": 0.0, "cell's_moment_μB": 0.1}, "jump_Å": 2.14, "neighbours_left_behind": 5, "other_atoms_that_moved_over_1_Å": [], "band": [[0.0, 0.0], [0.3, 0.14], [0.8, 0.5], [1.3, 0.79], [1.6, 0.53], [2.1, 0.05], [2.1, 0.0]], "other_bands'_tops_eV": ["0.79", "1.33", "1.33 (unfinished)", "2.38 (unfinished)"], "moved_with_spin": false, "rise_in_the_cell's_pressure_from_start_to_top_GPa": 0.54}}, {"cell": 2, "solution_energy_eV": {"r²SCAN": 2.69, "PBEsol": 2.45, "RPBE": 2.51}, "barrier_eV": {"r²SCAN": 1.33, "PBEsol": 1.22, "RPBE": 1.17}, "top_over_the_element_eV": {"r²SCAN": 4.01, "PBEsol": 3.66, "RPBE": 3.67}, "end_over_start_eV": {"r²SCAN": 1.0, "PBEsol": 0.89, "RPBE": 0.85}, "log10_of_the_hop's_rate_per_s": {"100 °C": {"r²SCAN": -5.0, "PBEsol": -3.5, "RPBE": -2.9, "spread": 2.1}, "400 °C": {"r²SCAN": 3.2, "PBEsol": 4.0, "RPBE": 4.4, "spread": 1.2}}, "in_r²SCAN": {"start's_distance_from_the_void_Å": 2.1, "at_the_start": {"neighbours": {"Al": {"count": 2, "shortest_Å": 2.36, "mean_Å": 2.39}, "N": {"count": 2, "shortest_Å": 2.03, "mean_Å": 2.05}, "Ti": {"count": 5, "shortest_Å": 2.54, "mean_Å": 2.97}}, "charge_e": -0.76, "volume_Å³": 22.0, "moment_μB": 0.0, "cell's_moment_μB": 0.8}, "host_atoms_displaced_over_1_Å_at_the_start": {"Al": 1}, "rise_in_the_cell's_pressure_on_insertion_GPa": 2.44, "estimated_change_at_a_relaxed_volume_eV": {"solution_energy": -0.15, "barrier": -0.01}, "at_the_top": {"neighbours": {"Al": {"count": 3, "shortest_Å": 2.32, "mean_Å": 2.44}, "N": {"count": 2, "shortest_Å": 2.04, "mean_Å": 2.05}, "Ti": {"count": 2, "shortest_Å": 2.53, "mean_Å": 2.82}}, "charge_e": -1.16, "volume_Å³": 25.1, "moment_μB": 0.0}, "moving_most_across_the_top": "the guest", "at_the_end": {"neighbours": {"Al": {"count": 4, "shortest_Å": 2.39, "mean_Å": 2.63}, "N": {"count": 2, "shortest_Å": 2.0, "mean_Å": 2.02}, "Ti": {"count": 2, "shortest_Å": 2.56, "mean_Å": 2.56}}, "charge_e": -1.03, "volume_Å³": 23.9, "moment_μB": 0.0}, "jump_Å": 2.28, "neighbours_left_behind": 6, "other_atoms_that_moved_over_1_Å": ["N 1.0"], "band": [[0.0, 0.0], [0.2, 0.2], [0.6, 0.55], [0.7, 1.0], [1.0, 1.06], [1.2, 0.86], [1.4, 1.01], [1.9, 1.34], [2.2, 1.03], [2.3, 0.92]], "other_bands'_tops_eV": ["1.41", "1.41", "1.46", "2.02 (unfinished)"], "moved_with_spin": false, "rise_in_the_cell's_pressure_from_start_to_top_GPa": 0.04}}, {"cell": 3, "barrier_eV": {"PBEsol": 2.12, "RPBE": 2.12}, "end_over_start_eV": {"PBEsol": 2.09, "RPBE": 2.05}, "log10_of_the_hop's_rate_per_s": {"100 °C": {"r²SCAN": -16.1, "PBEsol": -15.7, "RPBE": -15.7, "spread": 0.4}, "400 °C": {"r²SCAN": -2.9, "PBEsol": -2.7, "RPBE": -2.7, "spread": 0.2}}, "in_r²SCAN": {"start's_distance_from_the_void_Å": 2.0, "at_the_start": {"neighbours": {"N": {"count": 2, "shortest_Å": 2.04, "mean_Å": 2.06}, "Ti": {"count": 7, "shortest_Å": 2.43, "mean_Å": 2.83}}, "charge_e": -0.54, "volume_Å³": 22.4, "moment_μB": 0.0, "cell's_moment_μB": 1.1}, "host_atoms_displaced_over_1_Å_at_the_start": {"N": 1, "Ti": 1}, "rise_in_the_cell's_pressure_on_insertion_GPa": 1.28, "estimated_change_at_a_relaxed_volume_eV": {"solution_energy": -0.04, "barrier": 0.03}, "at_the_top": {"neighbours": {"Al": {"count": 4, "shortest_Å": 2.33, "mean_Å": 2.59}, "N": {"count": 3, "shortest_Å": 2.5, "mean_Å": 2.52}, "Ti": {"count": 5, "shortest_Å": 2.66, "mean_Å": 2.95}}, "charge_e": -1.88, "volume_Å³": 25.6, "moment_μB": 0.0, "cell's_moment_μB": 0.0, "atoms_near": "Al 0.83 2.18 -0.04; Al 0.35 -1.75 -1.71; N 0.64 1.66 1.75; N -2.50 0.29 0.13; N 1.47 -2.08 -0.13; Ti -1.82 0.82 -1.75; Al 2.64 -0.57 -0.43; Ti -1.64 2.09 0.88; Al 1.05 0.91 -2.44; N -1.57 -2.06 1.37; Ti -2.35 -1.67 -0.57; Ti -2.38 -0.26 2.02; N 2.72 1.05 -1.34; Ti -0.15 -3.17 0.64; N 0.60 -0.72 -3.22; N -0.69 3.34 -0.34; N -0.94 -3.05 -1.30; N -2.31 -0.84 -2.57; N 3.36 -0.21 1.26"}, "moving_most_across_the_top": "N, 3.2 Å from the guest", "at_the_end": {"neighbours": {"Al": {"count": 4, "shortest_Å": 2.31, "mean_Å": 2.49}, "N": {"count": 2, "shortest_Å": 2.43, "mean_Å": 2.5}, "Ti": {"count": 5, "shortest_Å": 2.69, "mean_Å": 3.07}}, "charge_e": -2.09, "volume_Å³": 27.1, "moment_μB": 0.0, "cell's_moment_μB": 0.1}, "jump_Å": 2.07, "neighbours_left_behind": 6, "other_atoms_that_moved_over_1_Å": ["N 1.5", "N 1.0"], "band": [[0.0, 0.0], [0.0, -0.02], [0.0, 0.03], [0.1, 0.36], [0.4, 0.72], [0.8, 1.2], [1.4, 1.83], [1.7, 1.98], [1.9, 2.11], [2.0, 2.01], [2.1, 1.95]], "band's_warnings": ["neb_end_point"], "other_bands'_tops_eV": ["3.08 (unfinished)", "4.49 (unfinished)", "4.97 (unfinished)"], "moved_with_spin": false, "rise_in_the_cell's_pressure_from_start_to_top_GPa": -0.59}}, {"cell": 3, "solution_energy_eV": {"r²SCAN": -0.63, "PBEsol": -0.53, "RPBE": -0.23}, "barrier_eV": {"r²SCAN": 2.93, "PBEsol": 2.59, "RPBE": 2.72}, "top_over_the_element_eV": {"r²SCAN": 2.3, "PBEsol": 2.06, "RPBE": 2.49}, "end_over_start_eV": {"r²SCAN": 2.85, "PBEsol": 2.38, "RPBE": 2.58}, "log10_of_the_hop's_rate_per_s": {"100 °C": {"r²SCAN": -26.7, "PBEsol": -22.1, "RPBE": -23.8, "spread": 4.6}, "400 °C": {"r²SCAN": -8.8, "PBEsol": -6.3, "RPBE": -7.2, "spread": 2.5}}, "in_r²SCAN": {"start's_distance_from_the_void_Å": 2.4, "at_the_start": {"neighbours": {"Al": {"count": 1, "shortest_Å": 2.35, "mean_Å": 2.35}, "N": {"count": 1, "shortest_Å": 2.0, "mean_Å": 2.0}, "Ti": {"count": 7, "shortest_Å": 2.47, "mean_Å": 2.81}}, "charge_e": -1.75, "volume_Å³": 26.1, "moment_μB": 0.0, "cell's_moment_μB": 0.6}, "host_atoms_displaced_over_1_Å_at_the_start": {"N": 1, "Ti": 2}, "rise_in_the_cell's_pressure_on_insertion_GPa": 0.68, "estimated_change_at_a_relaxed_volume_eV": {"solution_energy": -0.01, "barrier": 0.01}, "at_the_top": {"neighbours": {"Al": {"count": 2, "shortest_Å": 2.66, "mean_Å": 2.68}, "N": {"count": 2, "shortest_Å": 2.16, "mean_Å": 2.26}, "Ti": {"count": 7, "shortest_Å": 2.32, "mean_Å": 2.79}}, "charge_e": -1.34, "volume_Å³": 23.1, "moment_μB": 0.0, "cell's_moment_μB": 0.6, "atoms_near": "N -1.94 -0.91 0.28; Ti 0.85 1.43 1.62; N -0.97 0.87 -1.97; Ti -0.88 -0.93 2.18; Ti -0.84 -2.30 -0.73; Al 1.98 -1.73 -0.38; Al 0.43 -0.18 -2.66; N 0.83 -1.88 -1.81; N -0.86 2.62 0.58; Ti -2.57 1.02 0.71; Ti 2.56 0.98 -0.91; Ti -0.22 2.66 -1.27; N 1.71 1.21 -2.53; N 2.11 2.53 0.31; N 2.70 0.50 2.02; Ti -3.02 -0.65 -1.46; N -1.76 -1.89 -2.30; N -0.33 1.38 3.22; N -0.58 -2.89 1.98"}, "moving_most_across_the_top": "Ti, 2.9 Å from the guest", "at_the_end": {"neighbours": {"Al": {"count": 1, "shortest_Å": 2.78, "mean_Å": 2.78}, "N": {"count": 3, "shortest_Å": 2.1, "mean_Å": 2.23}, "Ti": {"count": 7, "shortest_Å": 2.35, "mean_Å": 2.77}}, "charge_e": -0.87, "volume_Å³": 21.7, "moment_μB": 0.0, "cell's_moment_μB": 0.6}, "jump_Å": 2.6, "neighbours_left_behind": 5, "other_atoms_that_moved_over_1_Å": ["Ti 1.5"], "band": [[0.0, 0.0], [0.3, 0.28], [0.8, 1.17], [1.2, 1.61], [1.5, 2.0], [1.8, 2.39], [2.0, 2.72], [2.1, 2.97], [2.1, 2.85], [2.6, 2.88]], "band's_warnings": ["neb_end_point"], "other_bands'_tops_eV": ["4.86", "4.95", "3.07 (to no well)", "3.62 (unfinished)"], "moved_with_spin": false, "rise_in_the_cell's_pressure_from_start_to_top_GPa": -0.29}}], "run_times": ["a search for paths on the learned potential PET-MAD-S 1.6 (121 atoms): 4,881 s on 16 vCPUs (AMD EPYC).", "r²SCAN relaxations and elastic bands in our DFT code, for a guest in a void, 16 runs (121 atoms): 24 to 126 s each on one H200.", "searches for saddles and their ends with a learned potential, and not DFT, 7 runs (121 atoms): 71 to 150 s each on one shared H100.", "searches for lower electronic states, and single points in r²SCAN, PBEsol and RPBE, in our DFT code, 6 runs (121 atoms): 95 to 214 s each on one H200.", "a search for paths on the learned potential PET-MAD-S 1.6, 3 runs (121 atoms): 2,299 to 3,805 s each on 4 vCPUs (AMD EPYC).", "r²SCAN relaxation of an element's crystal in our DFT code (1 atoms): 9 s on 8 vCPUs (AMD EPYC).", "PBEsol relaxation of an element's crystal in our DFT code (1 atoms): 7 s on 8 vCPUs (AMD EPYC).", "RPBE relaxation of an element's crystal in our DFT code (1 atoms): 7 s on 8 vCPUs (AMD EPYC).", "searches for lower electronic states, and single points in r²SCAN, PBEsol and RPBE, in our DFT code, 3 runs (120 atoms): 1,274 to 2,719 s each on 16 vCPUs (AMD EPYC)."]}